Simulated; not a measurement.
{"material": "Ni2ZnGe", "structure_type": "space group Fm-3m", "space_group": "Fm-3m (225)", "method": "Plane-wave PAW DFT, on a perfect, fully ordered crystal. r²SCAN, PBEsol and RPBE each relaxed it at 0 K within its space group, and searched its primitive cell for a lower electronic or magnetic state. Each keeps its own lattice. The main method is r²SCAN, whose lattice and moments any further method takes, with no such search. Spin–orbit coupling is left out unless it's named. The linearised Boltzmann equation was solved with harmonic phonons and their couplings from density-functional perturbation theory. It leaves out thermal expansion, anharmonicity, defects, and scattering by other electrons or by spins. A mean resistivity is that of the mean conductivity. A mean free path is the Fermi surface's ρλ over the resistivity, unless it's weighted by the current.", "lab_check": "This method missed its lab check. At room temperature the main method differed from the measured phonon-limited resistivities of 10 compounds by a factor of 1.6 on average (7 too low). Studies of one compound can differ by 70%. It differed from 16 less certain values, most of which include defects' resistance, by a factor of 1.9 on average (15 too low).", "conventional_cell_by_method": {"r²SCAN": {"a_A": 5.7356}, "PBEsol": {"a_A": 5.7246}, "RPBE": {"a_A": 5.875}}, "primitive_cell_in_r²SCAN": {"vectors_A": [[0.0, 2.8678, 2.8678], [2.8678, 0.0, 2.8678], [2.8678, 2.8678, 0.0]], "fractional_sites": [["Ni", 0.25, 0.25, 0.25], ["Ni", 0.75, 0.75, 0.75], ["Zn", 0.0, 0.0, 0.0], ["Ge", 0.5, 0.5, 0.5]]}, "doubts": ["Some of these results are doubtful; see the notes after them."], "by_method": {"r²SCAN": {"resistivity_uohm_cm": {"295 K": 14.2, "373 K": 18.1, "673 K": 32.8}, "at_295_K": {"mean_free_path_nm": 5.05, "current_weighted_mean_free_path_nm": 6.75}, "on_the_0_K_Fermi_surface": {"electron_phonon_coupling": 0.596, "transport_coupling": 0.733, "log_mean_phonon_meV": 10.6, "squared_plasma_energy_eV2": 48.5}}, "PBEsol": {"resistivity_uohm_cm": {"295 K": 16.5, "373 K": 21.1, "673 K": 38.2}, "at_295_K": {"mean_free_path_nm": 4.32, "current_weighted_mean_free_path_nm": 5.72}, "on_the_0_K_Fermi_surface": {"electron_phonon_coupling": 0.65, "transport_coupling": 0.816, "log_mean_phonon_meV": 9.51, "squared_plasma_energy_eV2": 46.0}}, "RPBE": {"resistivity_uohm_cm": {"295 K": 31.2, "373 K": 39.4, "673 K": 67.5}, "at_295_K": {"mean_free_path_nm": 2.39, "current_weighted_mean_free_path_nm": 2.95}, "on_the_0_K_Fermi_surface": {"electron_phonon_coupling": 0.954, "transport_coupling": 1.23, "log_mean_phonon_meV": 7.16, "squared_plasma_energy_eV2": 39.1}}}, "mean_resistivity_at_295_K": {"range_across_methods_as_percent_of_their_mean": 82.0, "over_copper's_in_the_same_functional": {"r²SCAN": 8.56, "PBEsol": 10.2, "RPBE": 16.7}}, "convergence_in_r²SCAN_at_295_K": {"meshes": {"electrons": [16, 16, 16], "phonons": [4, 4, 4], "scattering": [16, 16, 16]}, "compared_with": "only a scattering mesh of half the divisions", "largest_change_of_the_resistivity_along_an_axis_percent": 0.5}, "notes_on_the_results": {"doubts": ["By 673 K its mean free path is as short as 1.1 nm, or a few atomic spacings, where the Boltzmann equation is unreliable."]}, "run_times": ["r²SCAN relaxation of the crystal, with a search for lower electronic states, in the DFT code (4 atoms): 37 s on 32 vCPUs (AMD EPYC 9755).", "PBEsol relaxation of the crystal, with a search for lower electronic states, in the DFT code (4 atoms): 26 s on 32 vCPUs (AMD EPYC 9755).", "RPBE relaxation of the crystal, with a search for lower electronic states, in the DFT code (4 atoms): 23 s on 32 vCPUs (Intel Xeon).", "r²SCAN phonons and phonon-limited resistivity, in the DFT code, 2 runs (4 atoms): 554 to 714 s each on 32 vCPUs (AMD EPYC 9755).", "PBEsol phonons and phonon-limited resistivity, in the DFT code, 2 runs (4 atoms): 77 to 87 s each on one H100.", "RPBE phonons and phonon-limited resistivity, in the DFT code (4 atoms): 333 s on 32 vCPUs (AMD EPYC).", "RPBE phonons and phonon-limited resistivity, in the DFT code (4 atoms): 74 s on one H100."]}